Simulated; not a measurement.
{"formula": "HfIrPd2", "space_group": "P4/mmm", "property": "plasma frequency and Fermi velocity", "method": {"name": "r²SCAN", "program": "The DFT code and BoltzTraP2 26.3.1", "known_error": "In our tests on 28 metals, its plasma frequencies missed the measured ones by 13% in the median and were mostly too high, most of all in the magnets Fe and FeSn, at 1.7 and 2.6 times the measured."}, "notes": ["BoltzTraP2 interpolated the bands from 294 irreducible k-points. The sums over the Fermi surface are at 300 K, without spin–orbit coupling. The plasma frequency is Drude's, unscreened. All electrons are taken to have one mean free path λ, which isn't calculated. Correlations that make electrons heavier are left out."], "structure": {"cell": {"a": 3.928, "c": 4.046}, "sites": [["Hf", "1a", 0, 0, 0], ["Ir", "1c", 0.5, 0.5, 0], ["Pd", "2e", 0, 0.5, 0.5]], "relaxed_in": "r²SCAN", "starting_structure": "a calculated one from the Alexandria database"}, "values": {"plasma_frequency_eV": 4.49, "rms_fermi_velocity_1e5_m_per_s": 3.93, "resistivity_times_mean_free_path_1e-16_ohm_m2": 11.6, "lowest_plasma_frequency_eV": 4.15, "highest_plasma_frequency_eV": 5.12, "resistivity_times_mean_free_path_along_best_axis_1e-16_ohm_m2": 8.27, "resistivity_times_mean_free_path_along_worst_axis_1e-16_ohm_m2": 14.6}, "ground_state": {"method": "r²SCAN", "program": "dft", "energy_above_hull_meV_per_atom": 81, "magnetic_order": "none"}, "notes_on_the_results": {"notes": ["The plasma frequency is 4.15 eV in the ab plane and 5.12 along c, with a root mean square of 4.49. On their own k-mesh, these sums have 0.78 states per eV and atom at the Fermi level.", "The resistivity times λ is 14.6 × 10⁻¹⁶ Ω m² in the ab plane and 8.27 along c, with a harmonic mean of 11.6."]}, "run_times": {"this_property": ["r²SCAN single point with band energies, 3 runs (4 atoms, 686 k-points): from 8 s (bands at 120 k-points) to 12 s (bands at 320 k-points) on 4 vCPUs (AMD EPYC), summing to 32 s.", "BoltzTraP2, band interpolation and Boltzmann transport, 2 runs (4 atoms, 5 bands): 9 s (120 irreducible k-points) and 12 s (294 irreducible k-points) on 4 vCPUs (Intel Xeon).", "Together these used 3.5 vCPU-minutes."]}}